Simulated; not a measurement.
{"material": "amorphous Fe₅₆B₂₄Y₂₀", "nominal_atomic_percent": {"B": 24.0, "Fe": 56.0, "Y": 20.0}, "how_its_cells_were_made": "The learned potential PET-OMat-S 1.0 cooled 4 melts of about 100 atoms (starting temperature 3100 to 3400 K) at 84 to 93 K/ps, with its pressure corrected to DFT's, to 45% of their starting temperature, and then to 300 K in a few ps. VASP, in r²SCAN at one k-point, with collinear spin from a ferromagnetic start, then relaxed each glass's atoms and volume at 0 K. So fast a quench leaves more disorder than a real glass has, and the composition may really crystallise or unmix.", "cell": "Number 2 of 4. One cell's values scatter about the glass's.", "atoms_in_the_cell": {"B": 24, "Fe": 56, "Y": 20}, "structure": {"method": "A learned potential's quench, relaxed in r²SCAN by VASP.", "cubic_cell_side_angstrom": 11.253, "positions_angstrom": {"B": [[1.45, 10.25, 4.61], [0.18, 5.2, 3.05], [5.87, 2.55, 0.43], [2.6, 2.49, 11.11], [1.54, 1.98, 2.99], [10.92, 1.39, 2.51], [7.18, 7.75, 9.91], [1.05, 8.77, 1.82], [4.45, 3.22, 7.06], [10.14, 7.29, 6.64], [1.91, 9.33, 7.62], [10.9, 10.37, 5.27], [4.53, 0.53, 5.66], [5.12, 4.03, 0.98], [4.16, 2.66, 0.52], [10.63, 7.15, 8.26], [5.02, 8.82, 6.81], [3.29, 2.36, 3.39], [1.44, 9.78, 0.54], [10.0, 6.48, 0.37], [2.81, 3.45, 6.37], [1.94, 5.54, 9.33], [7.01, 6.03, 5.78], [11.22, 8.13, 9.54]], "Fe": [[4.64, 7.32, 2.53], [7.04, 6.42, 2.2], [3.6, 6.18, 8.48], [6.19, 9.03, 2.79], [7.01, 7.48, 4.33], [0.7, 2.32, 0.89], [5.2, 5.94, 0.72], [1.31, 9.68, 9.74], [3.08, 1.31, 1.67], [7.39, 3.01, 8.35], [6.5, 4.25, 10.38], [2.69, 0.71, 4.47], [0.09, 4.82, 1.01], [9.51, 2.68, 1.61], [0.72, 8.59, 6.03], [11.04, 8.54, 0.21], [1.36, 4.02, 10.45], [1.11, 2.24, 6.28], [7.2, 3.91, 1.41], [4.99, 0.69, 3.68], [6.07, 8.18, 0.53], [0.33, 0.9, 4.43], [5.99, 1.72, 6.64], [2.8, 11.01, 8.39], [9.7, 8.67, 5.04], [3.82, 5.22, 6.24], [1.12, 11.15, 2.24], [5.36, 4.56, 8.3], [1.16, 11.06, 6.6], [3.3, 9.97, 5.82], [5.63, 6.51, 9.73], [0.01, 6.93, 2.04], [5.08, 2.54, 2.39], [9.32, 7.68, 10.06], [0.06, 6.09, 9.98], [7.66, 2.12, 10.87], [6.71, 8.74, 8.12], [5.56, 6.82, 7.01], [3.06, 7.66, 6.66], [2.2, 0.25, 11.05], [1.56, 7.52, 8.55], [3.26, 1.45, 6.9], [6.49, 4.11, 6.3], [8.02, 7.76, 6.35], [0.05, 9.33, 3.47], [9.66, 11.17, 3.48], [4.41, 2.67, 5.04], [3.88, 4.53, 10.42], [7.8, 6.24, 0.01], [1.98, 3.5, 4.52], [5.06, 10.76, 7.35], [7.87, 9.47, 10.62], [11.09, 3.3, 3.41], [4.76, 8.07, 4.87], [9.21, 5.21, 1.89], [2.84, 3.76, 8.39]], "Y": [[9.34, 5.67, 4.64], [0.84, 1.65, 9.02], [0.77, 5.22, 6.98], [7.53, 0.23, 8.77], [4.68, 1.75, 9.44], [9.62, 3.85, 10.32], [9.61, 1.84, 6.42], [2.42, 7.14, 0.17], [8.85, 8.46, 2.04], [2.65, 4.35, 1.93], [4.3, 9.08, 9.51], [10.12, 9.68, 7.88], [3.48, 9.79, 2.48], [8.21, 5.86, 8.16], [6.58, 0.16, 1.26], [7.54, 2.39, 3.89], [7.04, 10.31, 5.3], [1.98, 7.06, 4.08], [5.41, 5.05, 3.84], [10.17, 0.03, 0.25]]}}, "density": {"method": "The volume that VASP's r²SCAN gave after the learned potential's quench.", "known_error": "Against 31 measured amorphous metals it was 3% high on average, and its root-mean-square error in a change was 9%.", "g_per_cm3": 6.02}}